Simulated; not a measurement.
{"formula": "KSb2F7", "space_group": "P2_1/c", "property": "band gap under pressure", "method": {"name": "r²SCAN+rVV10, from cells of slightly less and more volume with the shape and atoms relaxed, at 0 K", "program": "dft", "known_error": "In our tests of r²SCAN on nine mostly stiff crystals without moments, the gap's dE/d ln V was on average 1.0 eV from the measured one and its dE/dP 7 meV per GPa, though a soft crystal's error per GPa can be many times that."}, "notes": ["Its molecules, chains or layers are only weakly bound to one another, so the modulus, and any slope per GPa, is rough.", "The slopes leave out spin–orbit coupling, which can change them.", "The remaining notes are on the crystal's structure and ground state.", "The gap of a halide in r²SCAN+rVV10 is typically 25 to 35% too narrow, by our tests."], "caution": "Some of these results are doubtful; see the notes after them.", "values": {"gap_slope_with_pressure_meV_per_GPa": -6.3, "gap_slope_with_log_volume_eV": 0.17, "least_direct_gap_slope_with_log_volume_eV": null, "hydrostatic_bulk_modulus_GPa": 26.2}, "structure": {"cell": {"a": 10.189, "b": 7.578, "c": 8.396, "beta": 101.26}, "sites": [["K", "4e", 0.0724, 0.1623, 0.3299], ["Sb", "4e", 0.253, 0.6828, 0.485], ["Sb", "4e", 0.4047, 0.1736, 0.657], ["F", "4e", 0.0928, 0.6629, 0.9573], ["F", "4e", 0.1251, 0.5087, 0.3756], ["F", "4e", 0.1997, 0.6139, 0.6867], ["F", "4e", 0.2146, 0.2091, 0.6333], ["F", "4e", 0.3446, 0.5834, 0.1887], ["F", "4e", 0.3778, 0.0986, 0.429], ["F", "4e", 0.385, 0.0796, 0.0453]], "relaxed_in": "r²SCAN+rVV10", "starting_structure": "a measured one from the Crystallography Open Database"}, "ground_state": {"method": "r²SCAN+rVV10", "program": "dft", "energy_above_hull_meV_per_atom": 0, "band_gap_eV": 4.64, "band_gap_with_spin_orbit_eV": 4.61, "magnetic_order": "none"}, "notes_on_the_results": {"notes": ["With 2% less and more volume (steps of 0.02 in ln V), and the shape and atoms relaxed, the pressure changes by +0.57 and −0.48 GPa, which is a bulk modulus of 26.2 GPa. Each 1% of volume changes a by 0.48%, b by 0.11% and c by 0.41%, and the angles too.", "The r²SCAN+rVV10 gap changes by −5 meV when squeezed and by +2 meV when stretched, so dE/d ln V is 0.17 eV and dE/dP is −6.3 meV per GPa. The two sides differ, so that slope is rough.", "The least direct gap changes by −6 meV when squeezed and by −4 meV when stretched. Those make no single slope. The squeezed side alone gives a dE/d ln V of 0.30 eV and the stretched side −0.19, and neither counts as a result.", "A slope of under 1 eV in the volume is within the method's error, so even its sign is unsure.", "The remaining notes are on the crystal's structure and ground state.", "Its volume ends 6% smaller than in the measured structure from which it began. The calculation leaves out thermal and zero-point expansion."]}, "run_times": {"this_property": ["r²SCAN+rVV10 relaxation in a fixed cell, 7 runs (40 atoms, 60 k-points): from 31 s (1 step) to 1.7 min (7 steps) on 16 vCPUs (Intel Xeon), summing to 8.8 min.", "r²SCAN+rVV10 single point with band energies, 3 runs (40 atoms, 18 k-points, bands at 47 k-points): 11 to 54 s each on 16 vCPUs, summing to 1.7 min.", "Together these used 2.8 vCPU-hours."]}}